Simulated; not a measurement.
{"formula": "IrS2Br", "space_group": "R-3m", "property": "band gap", "method": {"name": "HSE06, without phonons or spin–orbit coupling, but for the values that name the coupling", "program": "dft", "known_error": "In our tests on nine compounds of Pd, Pt or Ir without moments, none an oxide, fluoride or chloride, HSE06 missed the measured gap by 0.3 eV on average, either way."}, "notes": ["In our tests on eight semiconductors of Ru or Ir, HSE06's gaps were 0.3 eV wider than measured on average, and r²SCAN's were the nearer in six.", "HSE06's band edges were sought on its k-mesh, at points where the ground state's bands lie at or near their edges, and where its own levels pointed to a narrower gap. So a place that symmetry doesn't fix is usually taken from those bands, and is only rough.", "The change that spin–orbit coupling makes to the gap is from HSE06 made self-consistent with it.", "Coordinates of k are in the reciprocal axes of the conventional cell."], "values": {"band_gap_eV": 1.58, "gap_type": "indirect", "valence_top_at": "near k = (0.16, 0, 0.21)", "conduction_bottom_at": "near k = (0.37, 0, 0.8)", "least_direct_gap_eV": 2.1, "least_direct_gap_at": "near k = (0.29, 0, 0.79)", "band_gap_with_spin_orbit_eV": 1.62, "least_direct_gap_with_spin_orbit_eV": 2.16}, "structure": {"cell": {"a": 3.65, "c": 21.45}, "sites": [["Ir", "3a", 0, 0, 0], ["S", "6c", 0, 0, 0.3849], ["Br", "3b", 0, 0, 0.5]], "relaxed_in": "r²SCAN", "starting_structure": "a calculated one from the Alexandria database"}, "ground_state": {"method": "r²SCAN", "program": "dft", "energy_above_hull_meV_per_atom": 74, "band_gap_eV": 0.86, "band_gap_with_spin_orbit_eV": 0.9, "magnetic_order": "none"}, "run_times": {"this_property": ["HSE06 single point with band energies, 2 runs (4 atoms): 7 s (256 k-points, bands at 5 k-points) and 25 s (49 k-points, bands at 3 k-points) on 16 vCPUs.", "HSE06+SOC single point with band energies (4 atoms, 49 k-points, bands at 3 k-points): 34 s on 16 vCPUs (Intel Xeon).", "Together these used 18 vCPU-minutes."]}}